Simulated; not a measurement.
{"formula": "TmHO", "space_group": "F-43m", "property": "Bader charges", "method": {"name": "r²SCAN, with Bader's analysis of the density", "program": "our DFT code", "known_error": "In our tests on ten compounds of lanthanides with 4f in the core, our DFT code's charge on the lanthanide was 0.03 to 0.08 e higher than VASP's, and no other element's differed by more."}, "notes": ["A Bader charge is not an oxidation state: in a salt it's usually smaller, and in an alloy it also counts how the atoms share the space.", "Our own script averages the atoms' charges, and gives any maximum of the density on a bond between two like atoms of a non-metal or metalloid to those atoms.", "The remaining notes are on the crystal's structure and ground state.", "Tm is calculated as trivalent, with its 4f electrons held in the core, so their moment and levels are left out. Its PAW file is pslibrary's, regenerated with an added f projector that was set by agreement with VASP.", "Tm's empty 4f level may really lie below the conduction band, and narrow the gap.", "The gap in r²SCAN is usually too narrow, unless a real 4f level lies inside it."], "structure": {"cell": {"a": 5.162}, "sites": [["Tm", "4a", 0, 0, 0], ["O", "4c", 0.25, 0.25, 0.25], ["H", "4d", 0.75, 0.75, 0.75]], "relaxed_in": "r²SCAN", "starting_structure": "a calculated one from the Alexandria database"}, "values": {"mean_charges_e": {"Tm": 2.12, "O": -1.43, "H": -0.69}, "mean_basin_volumes_Å3": {"Tm": 12.6, "O": 13.9, "H": 7.9}}, "ground_state": {"method": "r²SCAN", "program": "our DFT code", "energy_above_hull_meV_per_atom": 0, "magnetic_order_without_4f_moments": "none"}, "run_times": {"this_property": ["Our DFT code, r²SCAN single point with Bader charges (3 atoms, 10×10×10 k-mesh): 3 s on 4 vCPUs (Intel Xeon)."]}}